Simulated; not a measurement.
{"material": "amorphous B₀.₉P₀.₁O₁.₆ on Si", "family": "amorphous insulators on silicon, germanium and other cubic channels", "design": {"channel": "Si", "host": "B", "guest": "P", "share": 0.1, "nitrogen": 0}, "what": "one periodic stack of amorphous B₀.₉P₀.₁O₁.₆ and Si(001), with two interfaces", "formula": "B49O102P5Si88", "method": "A stack is periodic, with two abrupt interfaces on Si(001), and has no native oxide, interlayer, hydrogen or fixed charge. The insulator has just enough extra anions to take the electrons of the faces' cut bonds. The insulator was melted and quenched between the faces by the learned potential PET-MAD, with every mass set to 25 u, under restraints that keep the channel whole, its back bonds free of anions, the anions apart and the film unpolarised. Then r²SCAN relaxed it for up to about eight steps at one k-point, with the channel's inner planes held, and lined up the two sides by the potentials at their atoms. The insulator's edges are medians over 5 cells of the glass alone, which PET-MAD quenched and r²SCAN relaxed. They are from PBE0 with 1/ε∞ of exact exchange, in one snapshot of PET-MAD's zero-point and 300 K vibrations. The channel's edges are HSE06's at r²SCAN's lattice, with the valence edge raised as spin–orbit coupling raises r²SCAN's. The code is our DFT code, but for the channel's lattice and spin–orbit shift and the glass's ε∞, which are VASP's.", "check_against_measurements": {"summary": "This method failed its check, against internal photoemission from one group on 12 channels and photoemission from seven groups on silicon. Between channels, a change in the insulator's conduction edge over the channel's valence edge was 0.68 eV off (root mean square), where 0.5 was allowed and predicting no change gives 0.70. A change of insulator was 0.69 eV off for electrons, against 0.64, and 0.87 for holes, against 0.92. Without silica, both were about twice as far off as predicting no change. Against internal photoemission, the conduction edges of insulators other than silica lay 0.5 eV too low on silicon, on average, and 0.5 eV too high on germanium. Barriers for holes were 0.7 eV too high on average, and Al₂O₃'s and HfO₂'s on silicon 0.9 to 2.3 eV too high. Nine of the alloy channels weren't compared, SiGe among them. The channel's gap, which the barrier for electrons subtracts, is unchecked, as are the density, the permittivity and the bonds.", "properties": {}}, "caveats": ["The potential feels no long-range field, and it sets where the ions near the interface end up, and so the interface's dipole. Melting eight pairs again in r²SCAN moved their mean barriers by up to 0.7 eV, and the standard errors leave that out.", "A stack has a gap if r²SCAN gives it over 0.3 eV at its one k-point. The others are averaged in, and the mean is unsound if they are the majority.", "By our own rule, a cell is partly crystallised if its cations' strongest Bragg peak is over half a perfect crystal's. Glassy ones have 0.15 to 0.4 of it, and some lie between.", "The hybrid's gaps of these glasses can miss those of real films by about 2 eV either way. Silica's is 9.9 eV against a measured 8.9 (Afanas'ev and Stesmans, 2000)."], "this_stack": {"electron_barrier_ev": 3.837, "hole_barrier_ev": 5.559, "r2scan_gap_at_one_k_point_ev": 1.223}, "mean_of_all_stacks": {"electron_barrier_ev": 4.052, "hole_barrier_ev": 5.343, "percent_with_a_gap": 70.0}, "partly_crystallised": false, "strongest_bragg_peak_of_the_cations": 0.156, "mean_atom_of_the_channel_faces": {"bonds_to_insulator_anions": 2.0, "bonds_to_insulator_cations": 0.0, "bonds_along_the_face": 0.0, "share_with_under_four_bonds": 0.0}, "largest_force_left_ev_angstrom": 1.365, "quench_ps": 13.8, "structure_from_learned_potential": {"lattice_angstrom": [[10.88, 0.0, 0.0], [0.0, 10.88, 0.0], [0.0, 0.0, 35.029]], "sites_fractional": [["Si", 0.9764, 0.9783, 0.3854], ["Si", 0.2703, 0.27, 0.3925], ["Si", 0.022, 0.5172, 0.3879], ["Si", 0.2299, 0.7166, 0.3866], ["Si", 0.5353, 0.0164, 0.3834], ["Si", 0.7304, 0.2247, 0.3864], ["Si", 0.4784, 0.4744, 0.3885], ["Si", 0.774, 0.7723, 0.3879], ["Si", 0.1298, 0.3724, 0.3508], ["Si", 0.3753, 0.1247, 0.3527], ["Si", 0.1248, 0.8685, 0.3506], ["Si", 0.3739, 0.6152, 0.3486], ["Si", 0.6207, 0.3689, 0.3498], ["Si", 0.8714, 0.1197, 0.3473], ["Si", 0.6364, 0.8737, 0.3461], ["Si", 0.8783, 0.6252, 0.3504], ["Si", 0.0009, 0.2499, 0.3117], ["Si", 0.2501, 0.9993, 0.3127], ["Si", 0.0, 0.7486, 0.3103], ["Si", 0.2478, 0.4962, 0.3096], ["Si", 0.4961, 0.2468, 0.3107], ["Si", 0.7515, 0.0004, 0.3075], ["Si", 0.4992, 0.7481, 0.3113], ["Si", 0.7488, 0.4989, 0.3123], ["Si", 0.125, 0.125, 0.2718], ["Si", 0.375, 0.375, 0.2718], ["Si", 0.125, 0.625, 0.2718], ["Si", 0.375, 0.875, 0.2718], ["Si", 0.625, 0.125, 0.2718], ["Si", 0.875, 0.375, 0.2718], ["Si", 0.625, 0.625, 0.2718], ["Si", 0.875, 0.875, 0.2718], ["Si", 0.0, 0.0, 0.2329], ["Si", 0.25, 0.25, 0.2329], ["Si", 0.0, 0.5, 0.2329], ["Si", 0.25, 0.75, 0.2329], ["Si", 0.5, 0.0, 0.2329], ["Si", 0.75, 0.25, 0.2329], ["Si", 0.5, 0.5, 0.2329], ["Si", 0.75, 0.75, 0.2329], ["Si", 0.125, 0.375, 0.1941], ["Si", 0.375, 0.125, 0.1941], ["Si", 0.125, 0.875, 0.1941], ["Si", 0.375, 0.625, 0.1941], ["Si", 0.625, 0.375, 0.1941], ["Si", 0.875, 0.125, 0.1941], ["Si", 0.625, 0.875, 0.1941], ["Si", 0.875, 0.625, 0.1941], ["Si", 0.0, 0.25, 0.1553], ["Si", 0.25, 0.0, 0.1553], ["Si", 0.0, 0.75, 0.1553], ["Si", 0.25, 0.5, 0.1553], ["Si", 0.5, 0.25, 0.1553], ["Si", 0.75, 0.0, 0.1553], ["Si", 0.5, 0.75, 0.1553], ["Si", 0.75, 0.5, 0.1553], ["Si", 0.125, 0.125, 0.1165], ["Si", 0.375, 0.375, 0.1165], ["Si", 0.125, 0.625, 0.1165], ["Si", 0.375, 0.875, 0.1165], ["Si", 0.625, 0.125, 0.1165], ["Si", 0.875, 0.375, 0.1165], ["Si", 0.625, 0.625, 0.1165], ["Si", 0.875, 0.875, 0.1165], ["Si", 0.0028, 0.9995, 0.0763], ["Si", 0.2454, 0.2523, 0.0753], ["Si", 0.9954, 0.4957, 0.0748], ["Si", 0.2448, 0.7555, 0.0793], ["Si", 0.4985, 0.0019, 0.0822], ["Si", 0.7458, 0.2591, 0.0751], ["Si", 0.499, 0.4956, 0.0763], ["Si", 0.7545, 0.7475, 0.0791], ["Si", 0.1143, 0.3672, 0.0329], ["Si", 0.3821, 0.1205, 0.0421], ["Si", 0.1315, 0.8762, 0.0359], ["Si", 0.3622, 0.6233, 0.0431], ["Si", 0.6197, 0.3818, 0.0308], ["Si", 0.8738, 0.1264, 0.0399], ["Si", 0.6207, 0.8752, 0.0468], ["Si", 0.8678, 0.6262, 0.0362], ["Si", 0.9929, 0.2244, 0.9928], ["Si", 0.2991, 0.9702, 0.0016], ["Si", 0.0226, 0.7265, 0.0006], ["Si", 0.2258, 0.5229, 0.0014], ["Si", 0.5237, 0.2086, 0.9996], ["Si", 0.7296, 0.0067, 0.0081], ["Si", 0.4899, 0.7562, 0.0106], ["Si", 0.7007, 0.5587, 0.9949], ["B", 0.8834, 0.1666, 0.8574], ["O", 0.797, 0.5882, 0.7111], ["O", 0.3986, 0.2483, 0.6346], ["B", 0.341, 0.2642, 0.6005], ["O", 0.5538, 0.9121, 0.8839], ["O", 0.8178, 0.2864, 0.5942], ["O", 0.2014, 0.2153, 0.4304], ["B", 0.2276, 0.5894, 0.5033], ["O", 0.1939, 0.5578, 0.578], ["O", 0.9047, 0.2809, 0.9591], ["O", 0.9771, 0.1807, 0.6251], ["B", 0.3138, 0.1729, 0.5364], ["O", 0.4692, 0.725, 0.9178], ["P", 0.8284, 0.4971, 0.5244], ["O", 0.3248, 0.2788, 0.5144], ["B", 0.7132, 0.5881, 0.9158], ["O", 0.2855, 0.0591, 0.9616], ["B", 0.8425, 0.2509, 0.9263], ["B", 0.0121, 0.4475, 0.7271], ["O", 0.943, 0.4104, 0.5293], ["B", 0.8758, 0.9449, 0.8555], ["B", 0.7719, 0.1108, 0.6825], ["O", 0.9222, 0.6699, 0.8759], ["B", 0.1867, 0.0072, 0.5014], ["B", 0.0001, 0.3365, 0.5031], ["P", 0.3701, 0.8881, 0.4389], ["O", 0.9697, 0.579, 0.8168], ["P", 0.1498, 0.9664, 0.6879], ["O", 0.5907, 0.6622, 0.9906], ["O", 0.7634, 0.7883, 0.5128], ["O", 0.5487, 0.6921, 0.4717], ["O", 0.4656, 0.4982, 0.8494], ["O", 0.4895, 0.5844, 0.7169], ["B", 0.2265, 0.3514, 0.5057], ["O", 0.1173, 0.2718, 0.6684], ["O", 0.3958, 0.635, 0.5903], ["P", 0.4923, 0.4934, 0.6867], ["O", 0.7358, 0.7073, 0.9051], ["B", 0.099, 0.7841, 0.5007], ["O", 0.1228, 0.623, 0.9862], ["O", 0.7432, 0.5418, 0.9508], ["B", 0.8545, 0.207, 0.6228], ["B", 0.3862, 0.1147, 0.9423], ["O", 0.0662, 0.4702, 0.6927], ["O", 0.185, 0.2182, 0.9241], ["O", 0.8008, 0.2926, 0.4212], ["O", 0.3148, 0.472, 0.9678], ["B", 0.6583, 0.8576, 0.6103], ["B", 0.2626, 0.7958, 0.6493], ["O", 0.9558, 0.4502, 0.4239], ["O", 0.4775, 0.5483, 0.6448], ["O", 0.1159, 0.4095, 0.9006], ["B", 0.5098, 0.8137, 0.9007], ["O", 0.3918, 0.389, 0.6883], ["B", 0.0192, 0.9667, 0.9021], ["O", 0.7125, 0.824, 0.5767], ["O", 0.0543, 0.9755, 0.7166], ["O", 0.0469, 0.0699, 0.4141], ["B", 0.0732, 0.1713, 0.6496], ["O", 0.4924, 0.9139, 0.4166], ["O", 0.6275, 0.111, 0.895], ["B", 0.3899, 0.6227, 0.629], ["B", 0.7429, 0.6866, 0.7085], ["O", 0.664, 0.5108, 0.8886], ["O", 0.9133, 0.9609, 0.9248], ["O", 0.2328, 0.4694, 0.4915], ["B", 0.5107, 0.7871, 0.4934], ["O", 0.8261, 0.3674, 0.673], ["B", 0.3835, 0.0561, 0.6871], ["B", 0.0041, 0.6149, 0.8522], ["B", 0.1304, 0.1127, 0.4407], ["O", 0.0004, 0.9378, 0.8648], ["O", 0.3568, 0.1759, 0.5734], ["O", 0.8995, 0.1975, 0.8958], ["O", 0.5496, 0.5496, 0.4219], ["O", 0.299, 0.6759, 0.6506], ["O", 0.9422, 0.2965, 0.4711], ["O", 0.3152, 0.7637, 0.424], ["O", 0.4706, 0.0049, 0.6637], ["O", 0.1261, 0.6187, 0.4024], ["O", 0.0991, 0.4495, 0.6277], ["B", 0.7176, 0.8889, 0.6794], ["O", 0.7209, 0.2828, 0.9241], ["B", 0.1861, 0.4545, 0.6003], ["O", 0.0765, 0.3884, 0.8104], ["O", 0.45, 0.2097, 0.958], ["O", 0.1334, 0.0596, 0.6531], ["O", 0.4727, 0.4613, 0.9232], ["O", 0.3752, 0.3744, 0.4045], ["O", 0.7658, 0.4928, 0.4874], ["B", 0.0919, 0.3962, 0.663], ["O", 0.7317, 0.8631, 0.6415], ["O", 0.1268, 0.0068, 0.9158], ["O", 0.4005, 0.8627, 0.9896], ["B", 0.4468, 0.9219, 0.6351], ["O", 0.0752, 0.1148, 0.9742], ["O", 0.2868, 0.9887, 0.7016], ["O", 0.5353, 0.8806, 0.6112], ["O", 0.1777, 0.8804, 0.5037], ["O", 0.811, 0.1881, 0.7106], ["O", 0.1213, 0.2398, 0.8587], ["O", 0.1205, 0.5985, 0.8656], ["O", 0.6994, 0.7119, 0.4235], ["O", 0.801, 0.845, 0.8569], ["O", 0.1594, 0.8339, 0.6688], ["B", 0.6344, 0.2355, 0.9001], ["O", 0.9245, 0.2466, 0.8304], ["O", 0.4183, 0.0571, 0.9097], ["B", 0.675, 0.808, 0.5399], ["B", 0.8956, 0.3506, 0.4393], ["B", 0.3541, 0.4973, 0.9317], ["B", 0.8773, 0.7393, 0.5176], ["B", 0.1715, 0.5181, 0.8902], ["O", 0.6922, 0.7942, 0.7046], ["O", 0.7073, 0.452, 0.6239], ["B", 0.5328, 0.032, 0.8954], ["O", 0.2824, 0.5489, 0.9049], ["O", 0.4161, 0.8637, 0.4801], ["O", 0.7472, 0.4628, 0.5595], ["O", 0.876, 0.876, 0.4023], ["O", 0.7298, 0.0007, 0.6949], ["B", 0.3946, 0.2718, 0.6728], ["O", 0.792, 0.9129, 0.9775], ["B", 0.3035, 0.609, 0.5655], ["O", 0.2842, 0.9905, 0.4335], ["O", 0.83, 0.0583, 0.8466], ["O", 0.5581, 0.3085, 0.8793], ["O", 0.2682, 0.3629, 0.5927], ["B", 0.8545, 0.3042, 0.7063], ["O", 0.615, 0.4154, 0.684], ["O", 0.631, 0.1191, 0.4016], ["O", 0.7713, 0.1421, 0.6442], ["O", 0.5555, 0.8173, 0.5282], ["B", 0.0411, 0.2949, 0.8329], ["O", 0.9317, 0.3515, 0.7324], ["O", 0.8903, 0.6243, 0.5342], ["B", 0.7178, 0.4157, 0.6611], ["O", 0.1365, 0.6665, 0.4911], ["B", 0.0281, 0.4933, 0.7945], ["O", 0.3295, 0.8807, 0.6296], ["B", 0.82, 0.74, 0.8776], ["B", 0.1417, 0.287, 0.8942], ["B", 0.7607, 0.3973, 0.5934], ["O", 0.1144, 0.2993, 0.5125], ["B", 0.8917, 0.8886, 0.9552], ["O", 0.2717, 0.0616, 0.5246], ["B", 0.6015, 0.65, 0.4391], ["O", 0.0438, 0.5186, 0.7572], ["P", 0.5333, 0.4529, 0.8819], ["O", 0.9759, 0.8052, 0.5062], ["O", 0.6328, 0.1077, 0.9899], ["B", 0.1496, 0.1046, 0.9408], ["O", 0.3167, 0.6344, 0.5279], ["O", 0.3927, 0.1762, 0.6976], ["O", 0.1145, 0.074, 0.4773], ["O", 0.9675, 0.791, 0.9623]]}, "structure_after_r2scan": {"lattice_angstrom": [[10.88, 0.0, 0.0], [0.0, 10.88, 0.0], [0.0, 0.0, 35.029]], "sites_fractional": [["Si", 0.9781, 0.9765, 0.3897], ["Si", 0.2708, 0.2724, 0.3889], ["Si", 0.0204, 0.5171, 0.3875], ["Si", 0.2238, 0.7176, 0.3852], ["Si", 0.5316, 0.023, 0.3817], ["Si", 0.7279, 0.2272, 0.3853], ["Si", 0.4756, 0.4783, 0.389], ["Si", 0.77, 0.7744, 0.388], ["Si", 0.1289, 0.3761, 0.3496], ["Si", 0.3754, 0.1287, 0.35], ["Si", 0.121, 0.8717, 0.3507], ["Si", 0.3731, 0.6185, 0.3488], ["Si", 0.6195, 0.3736, 0.35], ["Si", 0.8759, 0.1202, 0.35], ["Si", 0.6345, 0.8765, 0.3464], ["Si", 0.8755, 0.6265, 0.351], ["Si", 0.0007, 0.2495, 0.3116], ["Si", 0.2493, 0.999, 0.312], ["Si", 0.9986, 0.7488, 0.3104], ["Si", 0.2489, 0.4984, 0.3092], ["Si", 0.4987, 0.2501, 0.3098], ["Si", 0.7546, 0.0026, 0.3085], ["Si", 0.4997, 0.7494, 0.3111], ["Si", 0.749, 0.5001, 0.3119], ["Si", 0.125, 0.125, 0.2718], ["Si", 0.375, 0.375, 0.2718], ["Si", 0.125, 0.625, 0.2718], ["Si", 0.375, 0.875, 0.2718], ["Si", 0.625, 0.125, 0.2718], ["Si", 0.875, 0.375, 0.2718], ["Si", 0.625, 0.625, 0.2718], ["Si", 0.875, 0.875, 0.2718], ["Si", 0.0, 0.0, 0.2329], ["Si", 0.25, 0.25, 0.2329], ["Si", 0.0, 0.5, 0.2329], ["Si", 0.25, 0.75, 0.2329], ["Si", 0.5, 0.0, 0.2329], ["Si", 0.75, 0.25, 0.2329], ["Si", 0.5, 0.5, 0.2329], ["Si", 0.75, 0.75, 0.2329], ["Si", 0.125, 0.375, 0.1941], ["Si", 0.375, 0.125, 0.1941], ["Si", 0.125, 0.875, 0.1941], ["Si", 0.375, 0.625, 0.1941], ["Si", 0.625, 0.375, 0.1941], ["Si", 0.875, 0.125, 0.1941], ["Si", 0.625, 0.875, 0.1941], ["Si", 0.875, 0.625, 0.1941], ["Si", 0.0, 0.25, 0.1553], ["Si", 0.25, 0.0, 0.1553], ["Si", 0.0, 0.75, 0.1553], ["Si", 0.25, 0.5, 0.1553], ["Si", 0.5, 0.25, 0.1553], ["Si", 0.75, 0.0, 0.1553], ["Si", 0.5, 0.75, 0.1553], ["Si", 0.75, 0.5, 0.1553], ["Si", 0.125, 0.125, 0.1165], ["Si", 0.375, 0.375, 0.1165], ["Si", 0.125, 0.625, 0.1165], ["Si", 0.375, 0.875, 0.1165], ["Si", 0.625, 0.125, 0.1165], ["Si", 0.875, 0.375, 0.1165], ["Si", 0.625, 0.625, 0.1165], ["Si", 0.875, 0.875, 0.1165], ["Si", 0.0044, 0.9984, 0.0767], ["Si", 0.2467, 0.2518, 0.0758], ["Si", 0.9966, 0.4958, 0.0748], ["Si", 0.2468, 0.7536, 0.0793], ["Si", 0.5005, 0.0001, 0.0827], ["Si", 0.7473, 0.2575, 0.0756], ["Si", 0.4995, 0.4952, 0.0766], ["Si", 0.7561, 0.7463, 0.0793], ["Si", 0.1187, 0.369, 0.0328], ["Si", 0.3849, 0.1205, 0.0431], ["Si", 0.1345, 0.8762, 0.0361], ["Si", 0.365, 0.6227, 0.0428], ["Si", 0.6219, 0.3813, 0.0315], ["Si", 0.8753, 0.125, 0.0403], ["Si", 0.6232, 0.8741, 0.0473], ["Si", 0.8702, 0.6271, 0.0358], ["Si", 0.0003, 0.223, 0.9953], ["Si", 0.3074, 0.9663, 0.0037], ["Si", 0.0251, 0.7288, 0.0004], ["Si", 0.2284, 0.526, 0.0006], ["Si", 0.5277, 0.2075, 0.0011], ["Si", 0.7309, 0.0052, 0.0087], ["Si", 0.4954, 0.7542, 0.0109], ["Si", 0.7034, 0.5564, 0.9956], ["B", 0.9153, 0.1655, 0.8579], ["O", 0.769, 0.5929, 0.6899], ["O", 0.4139, 0.3016, 0.6444], ["B", 0.338, 0.3055, 0.6131], ["O", 0.5463, 0.9179, 0.8798], ["O", 0.7486, 0.3125, 0.5987], ["O", 0.1934, 0.2073, 0.4224], ["B", 0.196, 0.6131, 0.5085], ["O", 0.167, 0.5715, 0.5823], ["O", 0.9184, 0.2767, 0.9596], ["O", 0.9156, 0.1814, 0.6133], ["B", 0.2808, 0.2068, 0.5514], ["O", 0.4862, 0.7234, 0.9142], ["P", 0.8052, 0.5427, 0.529], ["O", 0.2813, 0.3142, 0.53], ["B", 0.7285, 0.5805, 0.9162], ["O", 0.2941, 0.0563, 0.9636], ["B", 0.8605, 0.2503, 0.9259], ["B", 0.043, 0.4107, 0.7257], ["O", 0.9215, 0.4567, 0.5317], ["B", 0.883, 0.9491, 0.8599], ["B", 0.7433, 0.1179, 0.683], ["O", 0.896, 0.66, 0.8503], ["B", 0.1825, 0.0374, 0.511], ["B", 0.9634, 0.3686, 0.5068], ["P", 0.3544, 0.8984, 0.4369], ["O", 0.0143, 0.5387, 0.811], ["P", 0.0915, 0.9722, 0.6752], ["O", 0.5944, 0.6606, 0.9897], ["O", 0.7472, 0.8342, 0.5164], ["O", 0.5346, 0.7146, 0.4699], ["O", 0.4784, 0.4906, 0.8467], ["O", 0.5527, 0.6129, 0.7112], ["B", 0.1837, 0.3753, 0.5143], ["O", 0.0666, 0.2471, 0.6575], ["O", 0.3735, 0.6396, 0.5945], ["P", 0.5165, 0.5027, 0.6856], ["O", 0.7758, 0.692, 0.906], ["B", 0.0833, 0.8186, 0.5076], ["O", 0.1238, 0.6247, 0.9855], ["O", 0.7463, 0.5323, 0.9516], ["B", 0.7972, 0.221, 0.6207], ["B", 0.3916, 0.1175, 0.9435], ["O", 0.0843, 0.4361, 0.6895], ["O", 0.1979, 0.2233, 0.9319], ["O", 0.7936, 0.2983, 0.4204], ["O", 0.3155, 0.4818, 0.9654], ["B", 0.6206, 0.8917, 0.612], ["B", 0.2462, 0.8033, 0.65], ["O", 0.9568, 0.4486, 0.424], ["O", 0.4633, 0.554, 0.6479], ["O", 0.1206, 0.3992, 0.9001], ["B", 0.5122, 0.8166, 0.8967], ["O", 0.4199, 0.4129, 0.7032], ["B", 0.0265, 0.9753, 0.9071], ["O", 0.6772, 0.8588, 0.5788], ["O", 0.9846, 0.9747, 0.6999], ["O", 0.044, 0.0411, 0.4257], ["B", 0.0147, 0.1584, 0.6352], ["O", 0.4761, 0.9291, 0.4161], ["O", 0.632, 0.1081, 0.8959], ["B", 0.3722, 0.6278, 0.6331], ["B", 0.6843, 0.6712, 0.7021], ["O", 0.6689, 0.5135, 0.8883], ["O", 0.9215, 0.9794, 0.9302], ["O", 0.1873, 0.4919, 0.4984], ["B", 0.4932, 0.8062, 0.4918], ["O", 0.8403, 0.3831, 0.6752], ["B", 0.316, 0.0976, 0.6846], ["B", 0.0013, 0.595, 0.8455], ["B", 0.1554, 0.094, 0.4402], ["O", 0.006, 0.9365, 0.8706], ["O", 0.3373, 0.2136, 0.5871], ["O", 0.9248, 0.2106, 0.8947], ["O", 0.5375, 0.5555, 0.4243], ["O", 0.2883, 0.6859, 0.6558], ["O", 0.897, 0.3293, 0.4769], ["O", 0.3028, 0.7731, 0.4234], ["O", 0.4102, 0.0519, 0.6631], ["O", 0.1235, 0.6193, 0.4027], ["O", 0.0519, 0.4382, 0.6229], ["B", 0.691, 0.8893, 0.6826], ["O", 0.7379, 0.276, 0.9228], ["B", 0.1574, 0.4705, 0.6052], ["O", 0.141, 0.36, 0.8131], ["O", 0.4549, 0.2119, 0.9592], ["O", 0.0696, 0.042, 0.6359], ["O", 0.4715, 0.4637, 0.9206], ["O", 0.3739, 0.3754, 0.4041], ["O", 0.7416, 0.5483, 0.4923], ["B", 0.0586, 0.3739, 0.6569], ["O", 0.6765, 0.8575, 0.6451], ["O", 0.1356, 0.0149, 0.919], ["O", 0.4066, 0.8602, 0.9893], ["B", 0.4129, 0.963, 0.6353], ["O", 0.0877, 0.112, 0.9797], ["O", 0.2116, 0.0317, 0.6927], ["O", 0.5108, 0.9516, 0.6118], ["O", 0.1656, 0.911, 0.5126], ["O", 0.7956, 0.1955, 0.7093], ["O", 0.1681, 0.2221, 0.8645], ["O", 0.089, 0.5958, 0.8732], ["O", 0.691, 0.7157, 0.4232], ["O", 0.8044, 0.853, 0.8619], ["O", 0.1334, 0.8371, 0.664], ["B", 0.6462, 0.2322, 0.9004], ["O", 0.9806, 0.2242, 0.8302], ["O", 0.4209, 0.0627, 0.9101], ["B", 0.6505, 0.8421, 0.5411], ["B", 0.8823, 0.3604, 0.4397], ["B", 0.353, 0.5018, 0.9289], ["B", 0.8588, 0.7823, 0.5232], ["B", 0.1631, 0.5138, 0.8913], ["O", 0.6886, 0.7932, 0.7084], ["O", 0.7553, 0.5133, 0.6277], ["B", 0.5329, 0.0351, 0.8949], ["O", 0.278, 0.5497, 0.9019], ["O", 0.3947, 0.8807, 0.4789], ["O", 0.7242, 0.4958, 0.5625], ["O", 0.8731, 0.8745, 0.4037], ["O", 0.7042, 0.0056, 0.696], ["B", 0.387, 0.3065, 0.6821], ["O", 0.7891, 0.9097, 0.9776], ["B", 0.2783, 0.6204, 0.57], ["O", 0.2638, 0.9977, 0.4297], ["O", 0.8456, 0.0642, 0.8495], ["O", 0.569, 0.3076, 0.8806], ["O", 0.2628, 0.4048, 0.6112], ["B", 0.8561, 0.305, 0.7057], ["O", 0.6274, 0.4239, 0.6764], ["O", 0.627, 0.1232, 0.401], ["O", 0.7283, 0.152, 0.6455], ["O", 0.5333, 0.8369, 0.5273], ["B", 0.0968, 0.2701, 0.8357], ["O", 0.9438, 0.3348, 0.7322], ["O", 0.866, 0.6686, 0.5413], ["B", 0.7542, 0.4799, 0.667], ["O", 0.1149, 0.7003, 0.4962], ["B", 0.0847, 0.4526, 0.7934], ["O", 0.3163, 0.8848, 0.6307], ["B", 0.8279, 0.734, 0.8727], ["B", 0.1634, 0.2798, 0.899], ["B", 0.7454, 0.4379, 0.5978], ["O", 0.0732, 0.3173, 0.5162], ["B", 0.8937, 0.8943, 0.9568], ["O", 0.2355, 0.0939, 0.5427], ["B", 0.5906, 0.6596, 0.4392], ["O", 0.1035, 0.4624, 0.7551], ["P", 0.5409, 0.451, 0.8811], ["O", 0.9613, 0.8447, 0.5132], ["O", 0.6349, 0.1059, 0.9902], ["B", 0.1643, 0.1044, 0.9466], ["O", 0.2899, 0.6502, 0.5329], ["O", 0.3284, 0.213, 0.7002], ["O", 0.1589, 0.1057, 0.4803], ["O", 0.9707, 0.7961, 0.9622]]}, "definitions": "The barrier for holes is the channel's valence edge less the insulator's, and that for electrons is the insulator's conduction edge less the channel's. By our own rule, the glass's valence edge passes over one filled level for every 20 anions, which in oxides usually puts it 0.2 to 0.7 eV under the highest, and with nitrogen can put it further. Its conduction edge passes over up to as many empty levels that are spread over fewer than ten atoms.", "run_times": ["r²SCAN and HSE06 on the channel's crystal in our DFT code (8 atoms): 26 s on 16 vCPUs (Intel Xeon).", "melt, quench and vibrations of the glass with PET-MAD, 6 runs (130 atoms): 2,866 to 3,003 s each on 4 vCPUs (AMD EPYC).", "r²SCAN relaxation of the glass in our DFT code, with no result: 2,467 s on 16 vCPUs (Intel Xeon).", "r²SCAN relaxation of the glass in our DFT code, 5 runs (130 atoms): 525 to 730 s each on 16 vCPUs (AMD EPYC, Intel Xeon).", "levels of the glass in our DFT code, once with HSE06 and twice with dielectric-dependent PBE0, 5 runs (130 atoms): 299 to 601 s each on 16 vCPUs (AMD EPYC, Intel Xeon).", "melt and quench of the insulator on the channel with PET-MAD, 10 runs (244 atoms): 558 to 1,752 s each on 16 vCPUs (AMD EPYC, Intel Xeon).", "r²SCAN relaxation of the stack in our DFT code, 10 runs (244 atoms): 106 to 374 s each on 16 vCPUs (AMD EPYC, Intel Xeon)."]}